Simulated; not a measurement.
{"material": "amorphous Zr₇₄La₂₀Y₆ oxide", "family": "amorphous high-κ oxides", "design": {"base": "Zr", "second": "Y", "second_percent": 6, "third": "La", "third_percent": 20, "fourth": null, "fourth_percent": 0, "nitrogen": 0}, "nominal_atomic_percent": {"La": 6.97, "O": 65.16, "Y": 2.09, "Zr": 25.78}, "method": "One cell of this glass, which learned potentials quenched from the melt and DFT then relaxed. One cell's values scatter about the glass's. Springs kept the hot anions from pairing. So fast a quench leaves more disorder than a real glass has, and the composition may really crystallise or unmix. VASP then calculated the cells in r²SCAN+rVV10 at one k-point, without spin. A cell counts as relaxed if no force is over 0.15 eV/Å. A learned potential proposes how the ions follow a strain or a field, and directions in which it slides are pinned. That can leave one cell's modulus a fifth too high. The moduli are Voigt's averages, an upper bound. Neighbours are counted within 1.32 times the cation's usual distance to its three nearest anions, and their means are over the cations. The mean bond length averages each kind of bond's median. The formation energy is from the elements' crystals and molecules, whose runs had their own cutoff and k-meshes, with no correction. The electrons' responses are plain r²SCAN's. The spectrum is of independent electrons on a finer mesh, with the empty bands raised by HSE06's shift. Tauc's line is fitted where α is 30,000 to 200,000 per cm, and no gap is given where it ends well below the cells' lowest transitions. The index is at 633 nm, from ε∞ in a finite field, with that spectrum's dispersion.", "check_against_measurements": {"summary": "Against measurements on dense films and bulk glasses of oxides and oxynitrides, this method's mean error, and its root-mean-square error in a change, were: density 1% low and 5% (45 cases); Young's modulus 18% low and 21% (29 cases); index 1% high and 3% (34 cases); dielectric constant κ 3% low and 37% (76 cases); Tauc gap 13% low and 23% (31 cases, and 1 with no value). Over amorphous materials of all sorts, they were 1% high and 2% for 50 bond lengths, and 1% high and 13% for 53 coordination numbers. No formation energy or thermal conductivity was compared.", "properties": {"density": {"bar": "met", "least_change_taken_as_resolved": "12%"}, "Young's modulus": {"bar": "missed, with an error in a change of 21% (23% among films), against a bar of 11% and 64% for predicting no change", "least_change_taken_as_resolved": "26%"}, "refractive index": {"bar": "missed, with an error in a change of 4.1% among films, against a bar of 3.5% and 19% for predicting no change", "least_change_taken_as_resolved": "7%"}, "dielectric constant κ": {"bar": "missed, with an error in a change of 37% (45% among films), against a bar of 15% and 90% for predicting no change", "least_change_taken_as_resolved": "57%"}, "Tauc gap": {"bar": "missed, with an error in a change of 23%, against a bar of 9% and 39% for predicting no change", "least_change_taken_as_resolved": "26%"}, "mean bond length": {"bar": "missed, with an error in a change of 2.7% among films, against a bar of 2% and 22% for predicting no change", "least_change_taken_as_resolved": "4%"}, "mean coordination number": {"bar": "missed, with an error in a change of 13% (15% among films), against a bar of 10% and 69% for predicting no change", "least_change_taken_as_resolved": "17%"}}}, "known_limit": "In the comparison with measurements, five of nine films with much La or Zr had a calculated κ of 1.6 to 1.8 times the measured one, though two of LaLuO₃ had a third too little. So a rise in κ that comes from adding either may not be real.", "atoms_in_the_cell": {"La": 6, "O": 64, "Y": 2, "Zr": 26}, "density_g_per_cm3": 5.636, "youngs_modulus_gpa": 123.531, "mean_coordination": 6.559, "mean_bond_length_angstrom": 2.217, "formation_energy_ev_per_atom": -3.721, "static_dielectric_constant": 22.644, "refractive_index": 2.147, "tauc_gap_ev": 5.349, "bulk_modulus_gpa": 120.777, "shear_modulus_gpa": 46.457, "electronic_dielectric_constant": 4.459, "hse06_gap_between_levels_at_gamma_ev": 5.353, "failures": [], "structure_from_the_learned_potential": {"cubic_cell_side_angstrom": 10.908, "positions_angstrom": {"La": [[9.42, 5.923, 0.488], [2.697, 2.146, 3.439], [5.495, 10.122, 9.532], [2.95, 6.368, 3.821], [6.406, 6.882, 5.482], [5.85, 4.403, 2.284]], "O": [[9.593, 6.579, 9.224], [2.098, 10.743, 2.935], [10.008, 0.633, 8.011], [7.3, 4.056, 6.332], [10.168, 4.172, 3.887], [1.11, 2.391, 7.302], [9.903, 3.126, 10.686], [6.832, 1.191, 9.535], [7.454, 9.91, 8.043], [1.987, 4.389, 4.382], [4.542, 8.816, 0.529], [4.057, 1.028, 9.337], [0.769, 0.936, 9.92], [8.915, 1.904, 3.361], [6.609, 9.416, 5.435], [10.826, 10.073, 1.651], [4.962, 4.912, 4.563], [9.716, 2.865, 6.177], [1.45, 10.564, 7.054], [7.965, 6.763, 7.253], [8.574, 2.738, 8.554], [0.168, 4.653, 1.521], [0.978, 2.062, 1.604], [4.176, 10.239, 7.152], [1.542, 8.03, 4.972], [3.719, 9.6, 4.656], [2.473, 8.346, 2.259], [6.293, 6.141, 0.856], [10.612, 4.434, 8.288], [1.175, 6.065, 10.191], [5.637, 3.815, 10.319], [6.828, 7.776, 9.767], [10.208, 5.657, 6.118], [6.182, 1.447, 6.639], [2.256, 7.721, 8.103], [2.57, 3.252, 10.056], [9.563, 9.542, 9.918], [4.003, 1.752, 5.4], [10.528, 8.411, 7.764], [7.846, 4.844, 9.648], [8.158, 3.934, 1.449], [5.39, 0.231, 3.327], [3.02, 5.905, 1.46], [6.843, 10.078, 0.648], [10.781, 7.273, 2.879], [5.671, 5.728, 7.657], [3.972, 7.174, 6.104], [1.76, 5.319, 7.029], [8.632, 1.227, 0.928], [8.65, 0.512, 5.822], [3.555, 0.526, 1.038], [4.0, 6.246, 9.609], [8.091, 10.234, 2.893], [8.632, 7.776, 4.848], [8.481, 8.007, 1.278], [1.635, 9.47, 10.372], [7.858, 5.378, 3.959], [6.08, 2.154, 1.165], [5.392, 8.1, 2.978], [3.578, 3.392, 1.627], [6.533, 2.692, 3.968], [3.983, 3.7, 7.251], [0.869, 2.0, 4.784], [10.59, 10.115, 4.709]], "Y": [[2.733, 7.586, 0.031], [3.109, 1.566, 7.525]], "Zr": [[8.5, 9.738, 4.719], [1.944, 4.473, 0.612], [5.183, 10.817, 5.442], [7.107, 1.149, 2.542], [9.722, 6.239, 4.211], [5.373, 3.352, 5.861], [3.643, 5.823, 7.638], [8.913, 9.998, 0.86], [4.001, 9.761, 2.501], [5.994, 5.818, 9.693], [1.521, 0.228, 0.815], [8.431, 3.399, 4.665], [6.42, 8.105, 1.264], [8.68, 4.855, 7.754], [10.758, 0.84, 5.991], [7.647, 2.816, 10.538], [10.026, 2.865, 1.87], [7.826, 0.975, 7.722], [10.658, 2.464, 8.926], [0.52, 6.492, 8.24], [0.653, 3.943, 5.837], [0.416, 9.993, 8.841], [8.485, 8.219, 8.538], [0.813, 9.062, 3.306], [2.729, 8.873, 6.386], [4.252, 2.343, 10.829]]}}, "structure_relaxed_by_dft": {"cubic_cell_side_angstrom": 10.91, "positions_angstrom": {"La": [[9.369, 5.945, 0.506], [2.717, 2.134, 3.444], [5.494, 10.129, 9.535], [2.978, 6.382, 3.819], [6.406, 6.872, 5.471], [5.87, 4.414, 2.285]], "O": [[9.591, 6.578, 9.226], [2.098, 10.744, 2.909], [10.009, 0.631, 8.014], [7.306, 4.061, 6.329], [10.181, 4.169, 3.912], [1.108, 2.386, 7.278], [9.912, 3.095, 10.687], [6.84, 1.196, 9.532], [7.455, 9.915, 8.043], [2.004, 4.385, 4.369], [4.535, 8.822, 0.535], [4.07, 1.039, 9.348], [0.806, 0.94, 9.888], [8.917, 1.907, 3.363], [6.604, 9.414, 5.424], [10.829, 10.105, 1.644], [4.971, 4.912, 4.555], [9.714, 2.857, 6.187], [1.443, 10.552, 7.05], [7.938, 6.764, 7.272], [8.581, 2.746, 8.545], [0.114, 4.678, 1.533], [1.015, 2.126, 1.568], [4.179, 10.232, 7.168], [1.545, 8.021, 4.962], [3.699, 9.622, 4.659], [2.478, 8.336, 2.27], [6.363, 6.136, 0.852], [10.62, 4.434, 8.304], [1.185, 6.042, 10.194], [5.65, 3.827, 10.327], [6.815, 7.791, 9.773], [10.194, 5.65, 6.131], [6.196, 1.454, 6.624], [2.251, 7.71, 8.104], [2.571, 3.266, 10.066], [9.566, 9.551, 9.925], [3.999, 1.756, 5.419], [10.514, 8.413, 7.761], [7.856, 4.839, 9.645], [8.17, 3.933, 1.451], [5.382, 0.222, 3.333], [2.99, 5.891, 1.469], [6.836, 10.096, 0.671], [10.758, 7.292, 2.868], [5.657, 5.688, 7.648], [3.976, 7.179, 6.109], [1.753, 5.313, 7.019], [8.628, 1.236, 0.937], [8.658, 0.505, 5.818], [3.561, 0.539, 1.044], [4.019, 6.261, 9.612], [8.105, 10.242, 2.909], [8.636, 7.759, 4.869], [8.477, 8.033, 1.282], [1.639, 9.469, 10.383], [7.861, 5.371, 3.944], [6.082, 2.156, 1.166], [5.374, 8.054, 2.98], [3.596, 3.397, 1.639], [6.525, 2.68, 3.972], [3.968, 3.694, 7.26], [0.862, 1.992, 4.759], [10.596, 10.109, 4.705]], "Y": [[2.724, 7.569, 0.038], [3.101, 1.564, 7.538]], "Zr": [[8.506, 9.722, 4.733], [1.911, 4.44, 0.649], [5.179, 10.818, 5.455], [7.096, 1.144, 2.549], [9.729, 6.237, 4.214], [5.375, 3.366, 5.877], [3.631, 5.822, 7.645], [8.912, 10.019, 0.866], [3.995, 9.767, 2.496], [6.01, 5.82, 9.684], [1.526, 0.25, 0.793], [8.434, 3.39, 4.667], [6.409, 8.109, 1.256], [8.692, 4.856, 7.746], [10.766, 0.837, 5.987], [7.658, 2.818, 10.531], [10.025, 2.874, 1.872], [7.839, 0.983, 7.717], [10.669, 2.471, 8.919], [0.517, 6.477, 8.255], [0.657, 3.935, 5.814], [0.411, 9.993, 8.844], [8.491, 8.228, 8.534], [0.809, 9.068, 3.296], [2.727, 8.869, 6.387], [4.263, 2.361, 10.837]]}}, "run_times": ["melt and quench on the learned potential PET-MAD-S 1.6 (with VASP's single points, to correct its pressure), 6 runs (98 to 103 atoms): 6,699 to 10,271 s each on 4 vCPUs (AMD EPYC).", "r²SCAN+rVV10 relaxation in VASP, 6 runs (98 to 103 atoms): 350 to 1,281 s each on 16 vCPUs (AMD EPYC, Intel Xeon).", "r²SCAN response to a field in VASP, 4 runs (98 to 103 atoms): 2,946 to 7,998 s each on 16 vCPUs (AMD EPYC).", "r²SCAN+rVV10 force constants in VASP, 4 runs (98 to 103 atoms): 641 to 985 s each on 16 vCPUs (AMD EPYC, Intel Xeon).", "r²SCAN+rVV10 elastic constants in VASP, 6 runs (98 to 103 atoms): 965 to 1,739 s each on 16 vCPUs (AMD EPYC, Intel Xeon).", "HSE06 levels in VASP, 4 runs (98 to 103 atoms): 307 to 580 s each on 16 vCPUs (AMD EPYC, Intel Xeon).", "r²SCAN optical spectrum in VASP, 4 runs (98 to 103 atoms): 971 to 1,266 s each on 16 vCPUs (AMD EPYC, Intel Xeon)."]}